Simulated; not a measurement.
{"formula": "Ba2Se3S", "space_group": "P1", "property": "band gap under pressure", "method": {"name": "r²SCAN+rVV10, from cells of slightly less and more volume with the shape and atoms relaxed, at 0 K", "program": "dft", "known_error": "In our tests of r²SCAN on nine mostly stiff crystals without moments, the gap's dE/d ln V was on average 1.0 eV from the measured one and its dE/dP 7 meV per GPa, though a soft crystal's error per GPa can be many times that."}, "notes": ["The remaining notes are on the crystal's structure and ground state.", "The gap in r²SCAN+rVV10 is typically 20 to 30% too narrow, by our tests."], "caution": "Some of these results are doubtful; see the notes after them.", "structure": {"cell": {"a": 4.877, "b": 5.402, "c": 8.501, "alpha": 85.95, "beta": 73.9, "gamma": 63.67}, "sites": [["Ba", "1a", 0, 0, 0], ["Ba", "1a", 0.2397, 0.4988, 0.4918], ["Se", "1a", 0.6194, 0.0321, 0.7171], ["Se", "1a", 0.6194, 0.4638, 0.7746], ["Se", "1a", 0.839, 0.5493, 0.2227], ["S", "1a", 0.3908, 0.9561, 0.2679]], "relaxed_in": "r²SCAN+rVV10", "starting_structure": "a calculated one from the Open Quantum Materials Database"}, "values": {"gap_slope_with_pressure_meV_per_GPa": -28.7, "gap_slope_with_log_volume_eV": 1.02, "least_direct_gap_slope_with_log_volume_eV": 0.75, "hydrostatic_bulk_modulus_GPa": 35.5}, "ground_state": {"method": "r²SCAN+rVV10", "program": "dft", "energy_above_hull_meV_per_atom": 24, "band_gap_eV": 1.11, "magnetic_order": "none"}, "notes_on_the_results": {"notes": ["With 2% less and more volume (steps of 0.02 in ln V), and the shape and atoms relaxed, the pressure changes by +0.74 and −0.68 GPa, which is a bulk modulus of 35.5 GPa. Each 1% of volume changes a by 0.46%, b by 0.31% and c by 0.28%, and the angles too.", "The r²SCAN+rVV10 gap changes by −20 meV when squeezed and by +21 meV when stretched, so dE/d ln V is 1.02 eV and dE/dP is −28.7 meV per GPa.", "The least direct gap changes by −15 meV when squeezed and by +15 meV when stretched, so its dE/d ln V is 0.75 eV and its dE/dP is −21.1 meV per GPa.", "A slope of under 1 eV in the volume is within the method's error, so even its sign is unsure."]}, "run_times": {"this_property": ["r²SCAN+rVV10 relaxation in a fixed cell, 11 runs (6 atoms, 224 k-points): from 21 s (3 steps) to 35 s (4 steps) on 16 vCPUs (AMD EPYC), summing to 5.2 min.", "r²SCAN+rVV10 single point with band energies, 3 runs (6 atoms, 60 k-points, bands at 89 k-points): 24 to 25 s each on 4 vCPUs (AMD EPYC), summing to 73 s.", "Together these used 87 vCPU-minutes."]}}